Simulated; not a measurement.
{"material": "amorphous Si₄O₅N₂", "defect": "interstitial Na", "method": "These results are calculated by density functional theory, in the hybrid HSE06 unless a key names another functional. The film is modelled by 6 periodic cells, with no surface, which were chosen from 32 for a low energy, a wide gap and few dangling bonds. First learned NEP potentials quenched them from the melt at about 4 K/ps and a chosen density, with springs against gas molecules, and the learned PET-MAD-S 1.6 annealed those. r²SCAN then aged each by keeping whichever of over 100 local disturbances lowered it, and r²SCAN+rVV10 relaxed it to zero stress. Plain r²SCAN then relaxed its atoms once more. Each site is a random hollow of a cell. The film only relaxes about the defect, and isn't melted or annealed with it, so an impurity that was there during growth may be bonded otherwise. The search can move the defect by a bond or more, and to another place at each charge. Our plane-wave PAW DFT code relaxed each charge at fixed volume and spin, first in r²SCAN (500 eV) from distorted starts and from the neighbouring charges' structures, and then in HSE06 (450 eV) from the best of those, at the k-point (¼, ¼, ¼), with Γ too for the band edges. Spin–orbit coupling and zero-point motion are left out. Charged cells have Kumagai and Oba's correction, and vertical levels that of Gake et al., both in our own code, with the film's dielectric constants from perturbation theory in r²SCAN, at Γ in one to three of its cells.", "known_error": "In our tests, mostly on vacancies, H and main-group guests in oxides and nitrides, a site's thermodynamic level in HSE06 moved by 0.05 eV in VASP at the same structures (root mean square), by 0.2 in a cell four times as large, and by 0.2 with 60% more starts, which moved a mean of six sites by 0.1. Most hardly moved, and a few by 1 eV or more. Those starts moved HSE06's vertical levels by 0.4 eV, and formation energies in both HSE06 and r²SCAN by 0.2, apart from two sites in Si₃N₄. Where we compared them, HSE06's gaps of such cells lay from about 1.5 eV under measured ones (SiO₂ and AlN) to about 1 over (Nb₂O₅), so whether a level near an edge is in a real film's gap isn't settled.", "check_against_measurements": "We found no measured level of an identified defect in an amorphous nitride. In HSE06, eleven vertical levels in amorphous oxides were 0.9 eV from measured absorption, photoemission and detrapping energies (root mean square), which misses our bar of 0.6, though an absorption also has the attraction that these leave out. The error in a change was 1.2 eV, against 2.1 for predicting none. HSE06's thermodynamic levels in two silicate glasses failed against redox potentials in melts: under 80% of pairs were in order, and changes were worse than predicting none. A melt compensates each charge and these cells don't, and the errors follow the defect's charge, by about 1 eV for each unit.", "warnings": ["Some of these results are doubtful; see the notes after them."], "definitions": "A level is the Fermi level at which two relaxed charges are equal in energy, whatever barrier lies between them. A vertical level keeps the atoms of its first charge, and has no attraction between electron and hole. Each method's edges are its own highest filled and lowest empty levels of the same cell with nothing added. They can be tail states, and they and the film's own traps can lie on the miscoordinated atoms that a fast quench leaves. U is the level at which a charge gains an electron less that at which it loses one. It is given only at sites where every carrier is on or beside the defect, and the spin on the Na changes in both steps with no bond between anions made or broken, so its mean needn't be the difference of the mean levels. A carrier counts as spread if under about half of it lies in a sphere of 15 atoms' volume. So small a cell can't hold a shallow, hydrogen-like state. A state with no unpaired electron is spin-restricted. Each method has its own state of each charge, which is the lowest that it found, except that one with a spread carrier has to be 0.7 eV lower to count, and one with a carrier trapped elsewhere 0.5 eV. Charges that weren't tried can be lower, as the film itself can trap further carriers. A bond is any contact within 0.45 Å of the covalent radii's sum that no third atom bridges at over 80°. Formation energies have the Fermi level at the method's own valence edge, and exchange atoms with bcc Na. They leave out what the glass itself gained, where undoing the defect shows a gain. If the Na held all the change, its formal valence would be the charge.", "charges_tried": ["+1", "0"], "sites": 6, "levels": [{"charges": "+1/0", "above_valence_edge_in_hse06_ev": {"mean": 4.13, "standard_deviation": 0.92, "sites": 6}, "below_conduction_edge_in_hse06_ev": {"mean": 1.32, "standard_deviation": 0.72, "sites": 6}, "above_valence_edge_by_site_in_hse06_ev": [5.35, 3.87, 2.84, 4.99, 4.14, 3.6], "above_valence_edge_in_r2scan_ev": {"mean": 3.34, "standard_deviation": 0.93, "sites": 6}, "notes_on_hse06": ["At all 6 sites a carrier lies mainly on the film's atoms beyond the defect's first neighbours at charge 0, in a trap that the film has anyway or that the defect made."]}], "states_in_hse06": [{"charge": "+1", "sites_where_it_is_the_lowest_of_the_charges_tried_somewhere_in_the_gap": 6, "sites_by_unpaired_electrons": {"0": 6}, "bonds_of_the_added_Na": {"O": {"mean_number": 3.5, "mean_length_angstrom": 2.54}, "N": {"mean_number": 0.5, "mean_length_angstrom": 2.65}}, "formation_energy_in_r2scan_ev": {"mean": -3.53, "standard_deviation": 0.36, "sites": 6}}, {"charge": "0", "sites_by_where_its_carriers_lie": {"some trapped elsewhere in the film": 6}, "sites_where_it_is_the_lowest_of_the_charges_tried_somewhere_in_the_gap": 6, "sites_by_unpaired_electrons": {"1": 6}, "sites_by_element_with_most_spin": {"Si": 6}, "spin_on_the_added_Na_where_the_state_has_unpaired_electrons": {"mean": 0.02, "standard_deviation": 0.05, "sites": 6}, "bonds_of_the_added_Na": {"O": {"mean_number": 2.8, "mean_length_angstrom": 2.52}, "N": {"mean_number": 0.8, "mean_length_angstrom": 2.58}}, "formation_energy_in_r2scan_ev": {"mean": -0.18, "standard_deviation": 0.68, "sites": 6}}], "film": {"cells": 6, "atoms_in_a_cell": {"N": 20, "O": 50, "Si": 40}, "atoms_of_all_its_cells_by_number_of_bonds_in_r2scan": {"N": {"2": 3, "3": 117}, "O": {"2": 298, "3": 2}, "Si": {"3": 1, "4": 239}}, "density_in_r2scan_rvv10_g_per_cm3": 2.5, "static_dielectric_constant_in_r2scan": 4.69, "electronic_dielectric_constant_in_r2scan": 2.55, "gap_in_hse06_ev": 5.45, "gap_in_r2scan_ev": 4.48, "cells_found_to_trap_one_hole_stably_with_nothing_added_in_hse06": "6 of 6", "level_of_that_hole_above_valence_edge_in_hse06_ev": {"mean": 0.21, "standard_deviation": 0.18, "sites": 6}, "cells_found_to_trap_one_electron_stably_with_nothing_added_in_hse06": "6 of 6", "level_of_that_electron_above_valence_edge_in_hse06_ev": {"mean": 4.62, "standard_deviation": 0.86, "sites": 6}}, "notes_on_the_results": {"warnings": ["HSE06 often shares a hole between two O in silica, as at five of our six sites of Al there, where spin resonance finds it on one."]}, "run_times": ["a batch of r²SCAN relaxations in our DFT code, 52 runs (110 to 111 atoms): 12 to 748 s each on 16 vCPUs (AMD EPYC).", "a batch of r²SCAN single points in our DFT code, 6 runs (110 atoms): 8 to 16 s each on 16 vCPUs (AMD EPYC).", "a batch of HSE06 relaxations in our DFT code, 24 runs (110 to 111 atoms): 62 to 655 s each on 16 vCPUs (AMD EPYC).", "a batch of HSE06 single points in our DFT code, 6 runs (110 atoms): 26 to 38 s each on 16 vCPUs (AMD EPYC)."]}